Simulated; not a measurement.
{"formula": "EuCrF6", "space_group": "Fm-3m", "property": "effective masses", "method": {"name": "r²SCAN+U without spin–orbit coupling or phonons, as the bare bands' conductivity masses, averaged over each edge's carriers at 300 K", "program": "The DFT code and BoltzTraP2 26.3.1"}, "notes": ["The distance to the next band is the least at one k-point, among the states within 0.1 eV of the edge.", "The masses are averaged over magnetic domains.", "A density-of-states mass is that of one band with both spins which would hold as many carriers.", "Spin–orbit coupling on its heavy atoms can change the masses markedly.", "The moments are held in their order, which a real crystal may have lost at 300 K. Another order, even of nearly the same energy, can halve or double a heavy mass.", "Values are capped at 50 mₑ. A heavier mass is only rough, and the interpolation's noise can make it far too light.", "These masses can depend strongly on the U, and with the same U two codes differed by a quarter in one of our tests. Real carriers in such a crystal may hop as small polarons, which are left out.", "The remaining notes are on the crystal's structure and ground state.", "r²SCAN puts Eu's filled 4f levels too high, which narrows the gap of a compound of divalent Eu or closes it, and its volume can be 5% too small. It also binds trivalent Eu too weakly, by about 0.6 eV for each Eu atom beyond its usual error, in our test against measurement.", "Beside the open 4f shell of trivalent Ce, Eu or Yb, the gap in r²SCAN+U usually opens at the 4f levels, and was 4 to 8 times too narrow in our tests on five oxides.", "r²SCAN+U can choose the wrong magnetic order, or give one to a crystal that really has none."], "caution": "Some of these results are doubtful; see the notes after them.", "structure": {"cell": {"a": 8.274}, "sites": [["Eu", "4a", 0, 0, 0], ["Cr", "4b", 0.5, 0.5, 0.5], ["F", "24e", 0.27, 0, 0]], "relaxed_in": "r²SCAN+U (U = 1 eV on Cr)", "starting_structure": "a calculated one, made by putting other elements into a structure from the Materials Project or the Crystallography Open Database and relaxing it with the learned potential PET-OMat"}, "values": {"electron_mass_mₑ": "over 50", "electron_density_of_states_mass_mₑ": 25, "effective_density_of_conduction_states_at_300_K_per_cm3": 3e+21, "conduction_bottom_at": "L", "distance_to_the_next_conduction_band_of_its_spin_eV": 3.58, "distance_to_the_conduction_bottom_of_the_other_spin_eV": 3.82, "hole_mass_mₑ": 16, "hole_density_of_states_mass_mₑ": 27, "effective_density_of_valence_states_at_300_K_per_cm3": 3.5e+21, "valence_top_at": "X", "distance_to_the_next_valence_band_of_its_spin_eV": 0.0, "distance_to_the_valence_top_of_the_other_spin_eV": 2.2}, "ground_state": {"method": "r²SCAN+U", "program": "dft", "energy_above_hull_meV_per_atom": 59, "magnetic_order": "ferromagnetic", "kind_of_order_is_decided_in_this_method": false}, "notes_on_the_results": {"notes": ["Electrons, whose edge lies at L: 61 mₑ in all directions. Their density-of-states mass, that of one band with both spins which would hold as many carriers as all their valleys do, is 24.5 mₑ. At the edge's own wavevector, the next band of its spin lies 4.15 eV higher. Among the states within 0.1 eV of the edge, that vertical distance falls to about 3.58 eV. The other spin's edge lies about 3.82 eV higher.", "The gap of these bands, 0.31 eV, is well under HSE06's, 3.09, but HSE06 can overstate the gaps of such compounds, so either may be the nearer.", "The real crystal may be a metal, without these band edges.", "The remaining notes are on the crystal's structure and ground state.", "Another structure of this formula, one built by analogy in space group R-3, lies 10 meV per atom below the crystal.", "Its Eu has a moment of about 6 μB, which marks it as trivalent, or nearly so. The real trivalent ion has no moment in its ground state, since its orbital moment, which is left out here, cancels its spin. r²SCAN+U also puts its one empty majority-spin 4f level at or just above the Fermi level, which closes any real gap or makes it far too narrow.", "The magnetic order is undecided, since the lowest states are too close to rank with confidence.", "A distortion to a lower symmetry strains the crystal by up to 0.9%, which is averaged out in the structure that is given."], "on_the_method": {"known_error": "We have no test on magnets or on bands as narrow as its electrons' and holes', whose masses depend strongly on the functional and the U, and whose real carriers often hop as small polarons."}}, "run_times": {"this_property": ["r²SCAN+U single point with band energies, 2 runs (8 atoms, 7×7×7 k-mesh, spin-polarised): 21 s (bands at 44 k-points) and 26 s (bands at 1 k-point) on 4 vCPUs (Intel Xeon).", "r²SCAN+U single point with band energies, 4 runs (8 atoms, 7×7×7 k-mesh, spin-polarised): from 11 s (bands at 283 k-points) to 20 s (bands at 320 k-points) on 16 vCPUs, summing to 58 s.", "BoltzTraP2, band interpolation and Boltzmann transport (8 atoms, 4 bands, 435 irreducible k-points): 8 s on 4 vCPUs (AMD EPYC).", "Together these used 19 vCPU-minutes."]}}